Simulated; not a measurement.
{"formula": "ZnInGaO4", "space_group": "R3m", "property": "surface energy and band edges", "of": {"face": "(1 0 -1 1)", "terminations": ["O, with Ga at 0.22 Å, O at 0.43 Å and In at 0.83 Å beneath it as cut", "O, with Zn at 0.22 Å beneath it as cut"]}, "method": {"name": "r²SCAN on a slab", "program": "dft"}, "notes": ["The cut breaks 7.0 In–O (2.19 Å), 3.5 Ga–O (1.91 Å) and 3.5 Zn–O (1.99 Å) bonds per nm², for the two new faces together.", "The slab's two sides differ, so its energy and stress are their means, and any pair of numbers is in the order of the terminations.", "The slab is bare and stoichiometric. A learned potential (PET-OMat) chose its cut.", "The remaining notes are on the crystal's structure and ground state.", "The gap of an oxide of Zn, Cd, In or tetravalent Sn in r²SCAN is often half the real one."], "caution": "Some of these results are doubtful; see the notes after them.", "structure": {"cell": {"a": 3.311, "c": 25.763}, "sites": [["Zn", "3a", 0, 0, 0], ["In", "3a", 0, 0, 0.2157], ["Ga", "3a", 0, 0, 0.4316], ["O", "3a", 0, 0, 0.0978], ["O", "3a", 0, 0, 0.3553], ["O", "3a", 0, 0, 0.5074], ["O", "3a", 0, 0, 0.9235]], "relaxed_in": "r²SCAN", "starting_structure": "a calculated one from the Materials Project", "slab": {"atoms": 42, "thickness_A": 17.1, "surface_cell": {"a": 3.31, "b": 8.8, "gamma": 100.8}}}, "values": {"mean_surface_energy_J_per_m2": null, "ionisation_energy_eV": null, "electron_affinity_eV": null}, "ground_state": {"method": "r²SCAN", "program": "dft", "energy_above_hull_meV_per_atom": 22, "magnetic_order": "none"}, "notes_on_the_results": {"notes": ["As cut, the slab has an electric field inside, from a polar cut or from charge that passes between its sides, and it wasn't relaxed. Another termination of this face needn't have one. Such a field tilts a slab's levels, and makes its energy depend on its thickness. So its figures are unreliable, and none is given as a value."], "on_the_method": {"known_error": "None applies, since it gives no value."}}, "run_times": {"this_property": ["The learned potential PET-OMat, first guess at the structure, which DFT may not use (7 atoms): 10 s on 4 vCPUs (AMD EPYC).", "The learned potential PET-OMat, screening and relaxations of candidate slabs, 6 runs (at most 128 atoms): from 26 s (1 face) to 4.4 min (13 faces) on 16 vCPUs, summing to 8.2 min.", "r²SCAN single point, 16 runs: from 33 s (21 atoms, 289 k-points, cell with vacuum) to 16 min (84 atoms, 63 k-points, cell with vacuum) on 16 vCPUs (AMD EPYC), summing to 48 min.", "r²SCAN single point, 11 runs: from 5 s (7 atoms, 147 k-points) to 2.3 min (7 atoms, 2,737 k-points) on 4 vCPUs (AMD EPYC), summing to 7.4 min.", "r²SCAN relaxation in a fixed cell, 5 runs (cell with vacuum): from 2.2 min (49 atoms, 6 k-points, 4 steps) to 16 min (84 atoms, 30 k-points, 7 steps) on 16 vCPUs (AMD EPYC), summing to 29 min.", "r²SCAN single point with band energies, 2 runs (cell with vacuum): 4.2 min (77 atoms, 12 k-points, bands at 29 k-points) and 19 min (84 atoms, 63 k-points, bands at 16 k-points) on 16 vCPUs (AMD EPYC).", "r²SCAN single point with band energies, 2 runs (7 atoms, bands at 1 k-point): 3 s (100 k-points) and 5 s (121 k-points) on 4 vCPUs (AMD EPYC).", "HSE06 single point with band energies (7 atoms, 121 k-points, bands at 2 k-points): 43 s on 16 vCPUs (AMD EPYC).", "HSE06 single point, 2 runs (cell with vacuum): 11 min (49 atoms, 6 k-points) and 28 min (56 atoms, 12 k-points) on 16 vCPUs.", "Together these used 40 vCPU-hours.", "These runs were for 6 cuts of its faces together."]}}